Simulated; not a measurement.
{"formula": "Tl3PaTe4", "space_group": "Cmmm", "property": "a calculation that gave no result", "of": {"calculation": "an absorption spectrum with spin–orbit coupling", "settings": {"gap": "HSE06", "wavelength": 589, "thickness": 500}}, "method": {"name": "an absorption spectrum with spin–orbit coupling, for the crystal as relaxed in r²SCAN+rVV10", "program": "dft"}, "notes": ["The remaining notes are on the crystal's structure and ground state.", "Few compounds of Pa have been made, so a missing competing phase is likelier than usual.", "The ground state's two gaps alone don't show whether spin–orbit coupling has inverted the bands.", "With spin–orbit coupling a gap in r²SCAN+rVV10 is usually too narrow, unless the bands are inverted, so it needn't be nearer the real one than the gap without."], "caution": "The crystal's structure or ground state is in some doubt; see the notes after the results.", "structure": {"cell": {"a": 9.675, "b": 13.178, "c": 4.516}, "sites": [["Tl", "2a", 0, 0, 0], ["Tl", "4f", 0.25, 0.25, 0.5], ["Pa", "2b", 0.5, 0, 0], ["Te", "4h", 0.2842, 0, 0.5], ["Te", "4i", 0, 0.2776, 0]], "relaxed_in": "r²SCAN+rVV10", "starting_structure": "a calculated one from the Alexandria database"}, "ground_state": {"method": "r²SCAN+rVV10", "program": "dft", "energy_above_hull_meV_per_atom": 6, "magnetic_order": "none"}, "notes_on_the_results": {"notes": ["With spin–orbit coupling r²SCAN's bands have no gap, against 0.16 eV without it, and a metal's spectrum with the coupling hasn't been set up here.", "The remaining notes are on the crystal's structure and ground state.", "In r²SCAN+rVV10, a gap as narrow as this crystal's is often half the real one, or less."]}, "run_times": {"this_calculation": ["r²SCAN single point, 2 runs (8 atoms): 11 s (32 k-points) and 18 s (120 k-points) on 4 vCPUs (Intel Xeon).", "r²SCAN single point with band energies (8 atoms, 105 k-points, bands at 87 k-points): 11 s on 16 vCPUs (Intel Xeon).", "r²SCAN single point with band energies (8 atoms, 105 k-points, bands at 16 k-points): 22 s on 4 vCPUs (Intel Xeon).", "r²SCAN+SOC single point with band energies (8 atoms, 54 k-points, with a search for the band edges over many further k-points): 15 s on 16 vCPUs (Intel Xeon).", "Together these used 10 vCPU-minutes."]}}